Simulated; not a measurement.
{"formula": "Ag2CdSiTe3S", "space_group": "Cm", "property": "dielectric response", "method": {"name": "r²SCAN perturbation theory for the field, and r²SCAN+rVV10 finite displacements for the vibrations, at 0 K", "program": "dft"}, "notes": ["In our tests on crystals that have gaps under 1.5 eV and no Pb or Bi, the electronic permittivity was up to 40% off.", "The indices and the reflectance, at normal incidence, hold well below the gap and above the vibrations, and the polarisability is by Clausius and Mossotti's relation. A single permittivity is a mean over directions, and the single index and the reflectance follow from the mean electronic permittivity. The principal indices are listed lowest first, and the birefringence is their spread.", "Tensors have x along a and y in the plane of a and b, and a Born tensor is that of the atom at its site's listed position, with a row for each direction of the field. An element's sites are numbered in the structure's order.", "The listed frequencies are harmonic, at Γ and transverse, with each degenerate set given once. Stability away from Γ wasn't calculated.", "The static permittivity is for a cell that keeps its shape, so it leaves out any part from a piezoelectric strain.", "The values leave out spin–orbit coupling.", "The remaining notes are on the crystal's structure and ground state.", "r²SCAN+rVV10 puts Cu's and Ag's filled d levels too high, so such a compound's gap is typically 0.6 to 1.1 eV too narrow, and can close."], "caution": "Some of these results are doubtful; see the notes after them.", "values": {"static_permittivity": 11.2, "electronic_permittivity": 8.4, "ionic_permittivity": 2.81, "refractive_index": 2.9, "principal_refractive_indices": [2.799, 2.944, 2.949], "birefringence": 0.15, "reflectance_below_the_gap": 0.237, "electronic_polarisability_Å3_per_formula_unit": 38.6, "static_permittivity_tensor": [[11.3, 0, 0.1], [0, 11.8, 0], [0.1, 0, 10.5]], "electronic_permittivity_tensor": [[7.92, 0, 0.26], [0, 8.67, 0], [0.26, 0, 8.61]], "born_charges_e": [{"site": "Ag", "mean": 1.1, "tensor": [[1.05, -0.08, -0.04], [0.09, 1.08, -0.05], [0.16, 0.07, 1.16]]}, {"site": "Cd", "mean": 2.39, "tensor": [[2.73, 0, -0.14], [0, 2.77, 0], [-0.09, 0, 1.67]]}, {"site": "Si", "mean": 2.6, "tensor": [[2.64, 0, -0.01], [0, 2.57, 0], [-0.16, 0, 2.58]]}, {"site": "Te1", "mean": -1.57, "tensor": [[-2.24, 0, -0.19], [0, -1.05, 0], [-0.26, 0, -1.42]]}, {"site": "Te2", "mean": -1.59, "tensor": [[-0.89, -0.16, -0.14], [-0.1, -2.4, -0.21], [-0.13, -0.23, -1.49]]}, {"site": "S", "mean": -2.43, "tensor": [[-3.44, 0, 0.69], [0, -1.66, 0], [0.45, 0, -2.18]]}], "infrared_active_frequencies_cm-1": [27, 30, 39, 60, 61, 64, 104, 115, 116, 131, 132, 141, 145, 146, 151, 214, 240, 240, 336, 342, 462], "permittivity_that_each_adds": [0.02, 0.02, 0.18, 0.12, 0.01, 0.09, 0.23, 0.29, 0.61, 0.01, 0.0, 0.08, 0.23, 0.05, 0.05, 0.03, 0.07, 0.09, 0.2, 0.22, 0.21], "other_optical_frequencies_cm-1": [], "highest_polar_longitudinal_frequency_cm-1": 481}, "structure": {"cell": {"a": 8.512, "b": 8.705, "c": 7.389, "beta": 124}, "sites": [["Ag", "4b", 0, 0.221, 0], ["Cd", "2a", 0.5042, 0, 0.465], ["Si", "2a", 0.0198, 0, 0.4628], ["Te", "2a", 0.6597, 0, 0.2077], ["Te", "4b", 0.1175, 0.2275, 0.7153], ["S", "2a", 0.1288, 0, 0.2621]], "relaxed_in": "r²SCAN+rVV10", "starting_structure": "a calculated one from the Open Quantum Materials Database"}, "ground_state": {"method": "r²SCAN+rVV10", "program": "dft", "energy_above_hull_meV_per_atom": 63, "magnetic_order": "none"}, "notes_on_the_results": {"notes": ["The least direct gap is only 0.82 eV in r²SCAN, whose gaps are usually too narrow, so the electronic permittivity and the figures that follow from it may be too large. In our tests r²SCAN's ε∞ was 7% above measurement in GaAs, but 29% in Cu₂O, whose band edge has d states.", "Of the 2.81 that the ions add to the mean permittivity, 0.61 comes from the vibration at 116 cm⁻¹ (kinetic energy 43% Te, 27% Cd and 26% Ag), 0.29 from that at 115 cm⁻¹ (43% Te, 35% Ag and 20% Cd) and 0.23 from that at 145 cm⁻¹ (63% Te, 20% Cd and 16% Ag). The lowest vibration that adds 0.1 or more is at 39 cm⁻¹ (67% Ag and 25% Te), and adds 0.18. The polar vibrations' mean frequency, weighted by what each adds and taken over inverse squares, is 98 cm⁻¹. That leaves out those under 39 cm⁻¹, which together add only 0.04.", "The lowest optical vibration's kinetic energy is 44% Ag, 34% Te and 21% Cd, and the highest one's 60% Si and 39% S."], "on_the_method": {"known_error": "In our tests against measurements, in r²SCAN, electronic permittivities over 5, in transition metals' compounds, were typically 16% too high (12 crystals), and static ones under 20 in those compounds were 13% off (10, mostly measured at room temperature)."}}, "run_times": {"this_property": ["r²SCAN+rVV10 finite-difference Γ-point phonons with their ground state (8 atoms, 100 k-points): 2.2 min on 16 vCPUs (AMD EPYC).", "r²SCAN DFPT permittivity and Born charges with their ground state (8 atoms, 100 k-points, further k-points of its own for the field's response): 2.5 min on 16 vCPUs (AMD EPYC).", "Together these used 75 vCPU-minutes."]}}